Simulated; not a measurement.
{"formula": "Ca6GaSn2", "space_group": "P-62m", "property": "optical response and colour of a metal", "method": {"name": "r²SCAN", "program": "dft", "known_error": "In our tests on 21 metals, its reflectance near 633 nm missed the measured one by 4 percentage points in the median, but by 19 to 28 in copper, TiN and AuAl₂, and in an earlier test by 38 in VN."}, "notes": ["The spectrum is that of independent particles, without local fields or spin–orbit coupling. The free electrons' damping isn't calculated, but taken as 0.1 eV. The transitions between bands are smeared by 0.1 eV, and their lifetimes, which would smooth peaks and dips, are left out.", "A reflectance is a flat surface's at normal incidence, and the colour is that of its mirror reflection in daylight. They and ε are means over polarisations. The film is free-standing and has that mean ε, and the sunlight is AM1.5G. The sphere is far smaller than the wavelength, and a value for a range is a mean over photon energy. The dip is the lowest clear local minimum from 390 to 750 nm, and its place is only rough.", "The lowest plasmon is taken as the first energy at which ε₁ rises through zero with an ε₂ under 2, or under 5 if that zero is sharp. The strongest peak of energy loss can lie far higher. Over 8 eV ε₁ often grazes zero, so the plasmon can be many eV wide, and another zero could have counted. Its energy hasn't been tested against measurement."], "caution": "Some of these results are doubtful; see the notes after them.", "values": {"unscreened_plasma_energy_of_free_electrons_eV": 2.58, "least_unscreened_plasma_energy_over_polarisations_eV": 0.32, "polarisation_of_plasmon_and_onset": "along c", "lowest_plasmon_eV": 11.26, "interband_onset_eV": null, "reflectance_percent": {"450 nm": 39, "550 nm": 61, "633 nm": 59, "650 nm": 59}, "permittivity_at_633_nm": {"ε1": -4.5, "ε2": 22}, "dip_in_reflectance": {"wavelength_nm": 420, "reflectance_percent": 31}, "interband_ε2": {"0.5 eV": 1.2, "0.75 eV": 2.8, "1 eV": 6.4, "1.25 eV": 22, "1.5 eV": 22, "2 eV": 20, "3 eV": 6.4, "5 eV": 5.3}, "plasmonic_quality_−ε1/ε2_at_633_nm": 0.21, "colour_CIELAB": {"L*": 81, "a*": -6, "b*": 19, "C*": 20}, "sunlight_absorbed_by_an_opaque_piece_percent": 48, "daylight_through_a_10_nm_film_percent": 32, "width_of_hyperbolic_range_eV": 0.73, "absorption_of_a_small_sphere_in_water_um2_per_um3": {"400 to 700 nm": 26, "700 to 1350 nm": 5.4}, "mean_interband_ε2_from_800_to_2500_nm": 11}, "structure": {"cell": {"a": 8.495, "c": 4.513}, "sites": [["Ca", "3f", 0.4094, 0, 0], ["Ca", "3g", 0.7487, 0, 0.5], ["Ga", "1a", 0, 0, 0], ["Sn", "2d", "1/3", "2/3", 0.5]], "relaxed_in": "r²SCAN", "starting_structure": "a calculated one from the Alexandria database"}, "ground_state": {"method": "r²SCAN", "program": "dft", "energy_above_hull_meV_per_atom": 41, "magnetic_order": "none"}, "notes_on_the_results": {"notes": ["The free electrons' plasma energy is 2.58 eV (0.3 across c and 4.4 along c). The plasmon is given for light polarised along c, where the crystal conducts best. That polarisation's ε₁ first rises through zero at 1.14 eV, but with an ε₂ of 5.6 that is too damped to count as a plasmon. The lowest zero that is sharp, or has little loss, is the plasmon at 11.26 eV.", "Up to 8 eV, the mean ε₂ of the transitions between bands has local peaks of 30 at 1.7 eV, 8.7 at 3.4 eV and 5.5 at 5.2 eV. For light polarised along c, the ε₂ of the transitions between bands is already over 1 at 0.3 eV, the lowest energy that is looked at, so no onset is given. A clear window, in which it stays under 1 just above the plasmon, is looked for only where the plasmon lies under 5 eV.", "At 633 nm, depending on the polarisation, it reflects 61% across c and 57% along c, a contrast of 4 points.", "Between 0.5 and 5 eV, a small sphere of it in water absorbs with its most prominent peak at 3.91 eV, where its cross-section for each volume is 77 μm² per μm³ and ε is −2.3 + 4.1i for the polarisation that absorbs most. The sphere's plasmon needs ε₁ near −3.5 and a small ε₂.", "From 0.3 eV, the lowest energy that is looked at, to 1.03 eV the crystal is hyperbolic: ε₁ is negative for one polarisation and positive for another, and in both larger in size than ε₂. The loss matters least at 0.48 eV, where ε is 22 + 0.98i across c and −72 + 18i along c. Its upper end is set by the negative ε₁, and just beyond it ε is −5.0 + 5.2i along c.", "Its free electrons move almost only along one direction. Such a metal often opens a gap by a Peierls distortion, which needs a larger cell or less symmetry than the relaxation allows."]}, "run_times": {"this_property": ["r²SCAN single point with independent-particle optics (9 atoms, 250 k-points, 157 bands, k·p interpolation between the k-points): 1.9 min on 4 vCPUs (AMD EPYC)."]}}